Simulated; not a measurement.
{"formula": "Tl2SrSiO4", "space_group": "Pmn2_1", "property": "spin–orbit splittings at the band edges", "method": {"name": "r²SCAN with spin–orbit coupling", "program": "dft", "known_error": "In our tests on 11 semiconductors with no atom heavier than tellurium, r²SCAN's split-off energies were typically 5% under the measured ones (in Carrier and Wei, arXiv:cond-mat/0403409), while its gaps are usually too narrow, and its spin splittings have had only one test against measurement (Sakano et al., arXiv:1205.3005)."}, "notes": ["The bands, and so the gap, were made self-consistent with spin–orbit coupling, with no atom moved.", "Coordinates of k are in the reciprocal axes of the conventional cell.", "The remaining notes are on the crystal's structure and ground state.", "The gap in r²SCAN+rVV10 is typically 20 to 30% too narrow, by our tests."], "structure": {"cell": {"a": 7.19, "b": 7.802, "c": 5.378}, "sites": [["Tl", "4b", 0.2517, 0.1619, 0], ["Sr", "2a", 0, 0.3981, 0.4928], ["Si", "2a", 0, 0.6098, 0.9974], ["O", "2a", 0, 0.3963, 0.0142], ["O", "2a", 0, 0.6649, 0.703], ["O", "4b", 0.1879, 0.6747, 0.1364]], "relaxed_in": "r²SCAN+rVV10", "starting_structure": "a calculated one from the Alexandria database"}, "values": {"r²SCAN_gap_without_the_coupling_eV": 1.35, "r²SCAN_gap_with_the_coupling_eV": 1.3, "valence_top_at": "zone-boundary point k = (0, 0.5, 0)", "conduction_bottom_at": "Γ", "valence_spin_splitting_meV": 0, "valence_spin_splitting_coefficient_α_eV_Å": 0.14, "conduction_spin_splitting_meV": 0, "conduction_spin_splitting_coefficient_α_eV_Å": 0.21}, "ground_state": {"method": "r²SCAN+rVV10", "program": "dft", "energy_above_hull_meV_per_atom": 89, "magnetic_order": "none"}, "notes_on_the_results": {"notes": ["Without the coupling, neither edge is a threefold level that lies clear of the other bands, so no split-off energy is given.", "Spins at the valence edge: the band's two branches lie within 1 meV of each other. Near the zone-boundary point k = (0, 0.5, 0) they part by 2αk, with a linear coefficient α of 0.14 eV Å along [1 0 0] and next to nothing across it. The spins keep mostly to one axis, along [0 1 0]. Their component along it makes up 93% of their squared length, with each direction of k weighted by its splitting squared. Rashba's pattern makes up 25% of the spins' squared length, with the same weights.", "Spins at the conduction edge: the band's two branches lie within 1 meV of each other. Near Γ they part by 2αk, with a linear coefficient α of 0.21 eV Å along [1 0 0] and next to nothing across it. The spins keep mostly to one axis, along [0 1 0]. Their component along it makes up 99% of their squared length, with each direction of k weighted by its splitting squared. Rashba's pattern makes up 40% of the spins' squared length, with the same weights."]}, "run_times": {"this_property": ["r²SCAN single point, 2 runs (16 atoms): 22 s (36 k-points) and 54 s (144 k-points) on 4 vCPUs (Intel Xeon).", "r²SCAN single point with band energies (16 atoms, 36 k-points, bands at 73 k-points): 13 s on 16 vCPUs (Intel Xeon).", "r²SCAN single point with band energies (16 atoms, 36 k-points, bands at 15 k-points): 36 s on 4 vCPUs (Intel Xeon).", "r²SCAN+SOC single point with band energies (16 atoms, 36 k-points, with a search for the band edges over many further k-points): 71 s on 16 vCPUs (Intel Xeon).", "Together these used 30 vCPU-minutes."]}}